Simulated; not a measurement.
{"formula": "VMn2Zn", "space_group": "P4/mmm", "property": "plasma frequency and Fermi velocity", "method": {"name": "r²SCAN", "program": "The DFT code and BoltzTraP2 26.3.1", "known_error": "In our tests on 28 metals, its plasma frequencies missed the measured ones by 13% in the median and were mostly too high, most of all in the magnets Fe and FeSn, at 1.7 and 2.6 times the measured."}, "notes": ["BoltzTraP2 interpolated the bands from 822 irreducible k-points. The sums over the Fermi surface are at 300 K, without spin–orbit coupling. The plasma frequency is Drude's, unscreened. All electrons are taken to have one mean free path λ, which isn't calculated. Correlations that make electrons heavier are left out.", "These are the figures of the magnetic order that is given, and can change much with that order.", "The remaining notes are on the crystal's structure and ground state.", "r²SCAN can give a metal moments that are too large, or that the real one lacks, and can choose the wrong order.", "r²SCAN's large moments on Mn made several metals' volumes over 5% too large in our tests."], "structure": {"cell": {"a": 4.22, "c": 3.085}, "sites": [["V", "1a", 0, 0, 0], ["Mn", "2e", 0, 0.5, 0.5], ["Zn", "1c", 0.5, 0.5, 0]], "relaxed_in": "r²SCAN", "starting_structure": "a calculated one from the Alexandria database"}, "values": {"plasma_frequency_eV": 4.49, "rms_fermi_velocity_1e5_m_per_s": 4.17, "resistivity_times_mean_free_path_1e-16_ohm_m2": 12.4, "lowest_plasma_frequency_eV": 3.49, "highest_plasma_frequency_eV": 4.91, "resistivity_times_mean_free_path_along_best_axis_1e-16_ohm_m2": 11.0, "resistivity_times_mean_free_path_along_worst_axis_1e-16_ohm_m2": 16.7, "spin_polarisation_of_current_percent": 59}, "ground_state": {"method": "r²SCAN", "program": "dft", "energy_above_hull_meV_per_atom": 90, "magnetic_order": "ferrimagnetic"}, "notes_on_the_results": {"notes": ["The plasma frequency is 4.91 eV in the ab plane and 3.49 along c, with a root mean square of 4.49.", "The resistivity times λ is 11.0 × 10⁻¹⁶ Ω m² in the ab plane and 16.7 along c, with a harmonic mean of 12.4.", "The mean plasma frequency is 4.00 eV for the majority spin and 2.03 eV for the minority spin, which add in squares. In these sums the two spins have 0.21 and 0.40 states per eV and atom, with root-mean-square velocities of 6.28 and 2.34 × 10⁵ m/s. With one relaxation time, the current's spin polarisation is 59%, in favour of the majority spin.", "The remaining notes are on the crystal's structure and ground state.", "The crystal lies 90 meV per atom above another structure of this formula, one from our own calculations in space group P4/mmm too but with its atoms arranged differently."]}, "run_times": {"this_property": ["r²SCAN single point with band energies (4 atoms, 3,630 k-points, bands at 135 k-points, spin-polarised): 17 s on 4 vCPUs (AMD EPYC).", "r²SCAN single point with band energies, 4 runs (4 atoms, 3,630 k-points, spin-polarised): from 7 s (bands at 320 k-points) to 45 s (bands at 822 k-points) on 16 vCPUs, summing to 83 s.", "BoltzTraP2, band interpolation and Boltzmann transport, 3 runs (4 atoms): from 13 s (6 bands, 135 irreducible k-points) to 18 s (8 bands, 822 irreducible k-points) on 4 vCPUs (AMD EPYC), summing to 44 s.", "Together these used 26 vCPU-minutes."]}}